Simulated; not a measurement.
{"defect": "C in place of Si", "place": "4.1 Å into the amorphous SiO₂ from interface 1, the Si face, (0001), of 4H-SiC under SiO₂", "stack": "SiO₂ on the polar faces of 4H-SiC (model 3)", "series": ["C on the Si site of amorphous SiO₂ in a stack of SiO₂ on the polar faces of 4H-SiC (model 3), by its depth at interface 1, the Si face, (0001), of 4H-SiC under SiO₂"], "model": "The clean cell has 280 atoms and is 11.1 × 11.1 Å in the plane. It repeats 15 Å of 4H-SiC and 12 Å of amorphous SiO₂, with no vacuum. In the plane the 4H-SiC has r²SCAN's lattice constant (a = 3.078 Å). The film is one small, fully bonded network of about 2.2 g/cm³, which stands in for the glass. Interface 1 has 11 Si–O bonds to the film, with one C adatom on a hollow between three Si (the H3 site). Interface 2 has six C–Si and three C–O bonds to the film. The cell is one of 48 networks that were annealed by switching bonds under a model of springs, with eight H atoms on chosen sorts of site. The learned potential PET-MAD relaxed the lowest, and r²SCAN chose among eight for a low energy, a clean gap, a small field in the channel and a usual density. The cell was aged until 47 anneals and pushes with PET-MAD proposed nothing that r²SCAN put 0.01 eV lower. r²SCAN then relaxed its atoms and its period. A real interface has many local structures, and this is only one.", "method": "Plane-wave PAW DFT in our DFT code, with waves that fade out about a cutoff of 510 eV and end at 561, the one k-point (¼, ¼, ¼) and 0.01 eV of Gaussian smearing. The meta-GGA r²SCAN and the screened hybrid HSE06 each relaxed all the atoms, at a fixed lattice. The learned potential PET-MAD, which knows no charge, relaxed 48 starts near this site and proposed 15 forms. Rough neutral single points, and then the relaxed states' orbitals, suggested which charges could be stable with the Fermi level between about -1.6 and 4.7 eV on HSE06's scale below. No charge past ±4 was tried, nor past ±2 in a cell that differs from the clean one only by an O atom or an added H. r²SCAN relaxed the likeliest forms, and some that were built by rule, with the charge +4, +3, +2, +1, 0 or −1. In each charge that it held, it also relaxed any new form among the lowest two that another learned potential found from those forms and 32 or more distortions. That search had two rounds, whose starts and forms are counted together, repeats included. The second had more and other distortions, and handed up to twice as many forms to r²SCAN. HSE06 relaxed the lowest of them and further starts, with the charge +2, +1 or 0. Each charge's lowest state was then solved again, in every functional, with a free spin and a search for lower electronic states. A charge counts only if it stays at the defect. Its periodic images are removed by this study's own solution of Komsa and Pasquarello's model, with a Gaussian charge and a fitted dipole between layers of calculated permittivity, lined up at the far atoms. As a check, HSE06 relaxed each state again in a cell of twice the area, without that search. A layer's band edges are calculated apart, in the same functional on a k-mesh, and lined up by the potential at its inner atoms. They are the bulk material's, and lack a thin layer's confinement, though a monolayer's are those of the lone sheet. A crystal's have r²SCAN's shift from spin–orbit coupling, which nothing else has, and a glass's lie in the tails of its bands. No energy has vibrations or temperature.", "known_errors": "Against 10 measured levels of dangling bonds at Si and SiC under SiO₂, HSE06 was 0.58 eV off on average (28% of the gap). That failed our check, as it did no better between like cases than predicting no change. On Si its +1/0 levels were on average 0.31 eV too low (28%), and its 0/−1 levels 0.13 eV too high (12%). On SiC those of a C adatom over a second-layer C, which may not be the measured centre, were 2.01 eV too high (62%). On the hollow site, which was tried afterwards, its +1/0 level was 0.43 eV too low (13%), and its 0/−1 level 0.92 eV too high (28%). Against 46 measured levels of main-group defects in bulk crystals, placed in the middle of such stacks' channels, HSE06 gave a value for 43, and was 0.13 eV off on average (7% of the gap). That missed our marks, but beat predicting no change between like cases. Against 24 measured levels of transition metals placed likewise, HSE06 was 0.18 eV off on average (13% of the gap). That passed our check. Against 9 measured levels in insulators, which are less surely assigned, HSE06 gave a value for 7, and was 0.54 eV off on average (8% of the insulator's calculated gap), mostly too low. That missed our marks, but beat predicting no change between like cases. Against 36 measured valence offsets at insulators, HSE06 was 0.73 eV off on average (36% of their size), mostly too low. That missed our marks, but beat predicting no change between like cases. HSE06's isotropic hyperfine couplings were a median of 22% from 9 measured ones. That missed our marks, but beat predicting no change between like cases. This stack's HSE06 barrier for holes from 4H-SiC into amorphous SiO₂, at its (0001) face, is 0.30 eV (11%) under the median of 4 laboratories' measurements, which span 1.1 eV. This stack's HSE06 barrier for electrons from the valence edge of 4H-SiC into amorphous SiO₂, at its (0001) face, is 1.05 eV (18%) under one laboratory's measurement. A 4×4 k-mesh moved r²SCAN's formation energies of seven defects by up to 0.03 eV (about 1%) in a stack on Si that is 12 Å wide, and a Si vacancy's by 0.18 eV (about 5%) in one of 11 Å. The search for forms had one round unless the method says two, and it can miss a lower one, above all in a glass. After one round, a harder search put some charge over 0.1 eV lower in r²SCAN in 18 of 70 random defects, by 0.55 eV on average (19% of those formation energies) and up to 1.3. After two, a third round did so in 8 of 50 others, by 0.47 eV on average (23% of those formation energies) and up to 1.0. A state with fewer than two unpaired electrons had our DFT code's light search for lower electronic states, and its standard one lowered none of 180 such states. In 139 defects, VASP's r²SCAN levels on the same structures differed by 0.02 eV on average (0.8% of the first layer's HSE06 gap).", "notes": ["In HSE06 these atoms have left their sites in the clean stack, by up to 3.8 Å: in charge 0, C281 and O231. The energies and levels of such a charge include that rearrangement.", "The defect may have further levels in its own layer's wider gap, since a charge whose orbital lies in the bands of 4H-SiC can't be kept on it here.", "At a level outside the gap of 4H-SiC, one of the two charges would in time give its carrier to those bands. It stays at the defect here, since this thin cell's gap is wider or its own atoms hold it."], "conventions": "Edges, levels and orbitals count from each functional's own valence edge of 4H-SiC, where that layer comes nearest to the defect. A formation energy has the Fermi level there, and exchanges atoms with graphite and Si. A solid element has its r²SCAN structure, a dense k-mesh, and no spin unless it's Cr, Mn, Fe, Co or Ni. Atoms keep their numbers in the clean stack. The near atoms' places count from the defect's centre, with z across the layers. Each is at its periodic image nearest that, so a bond may cross the cell's edge. An IAO charge is an atom's charge in our DFT code's intrinsic atomic orbitals. A distortion includes any shift of whole layers against each other, which so small a cell can exaggerate.", "the_site_in_the_clean_stack_in_HSE06": {"atoms": [{"atom": "Si217", "bonds_angstrom": ["O 1.574", "O 1.603", "O 1.616", "O 1.618"], "bond_angles_degrees": [103.6, 105.7, 105.8, 108.9, 110.5, 121.7], "iao_charge": 1.84}]}, "band_edges_eV": {"HSE06": {"4H-SiC": {"valence": 0.0, "conduction": 3.13}, "amorphous SiO₂": {"valence": -2.64, "conduction": 4.83}}, "HISS": {"4H-SiC": {"valence": 0.0, "conduction": 3.67}, "amorphous SiO₂": {"valence": -3.0, "conduction": 5.54}}, "TASK": {"4H-SiC": {"valence": 0.0, "conduction": 2.96}, "amorphous SiO₂": {"valence": -2.45, "conduction": 6.05}}, "r²SCAN": {"4H-SiC": {"valence": 0.0, "conduction": 2.6}, "amorphous SiO₂": {"valence": -2.2, "conduction": 4.16}}, "G₀W₀ from HSE06, in the bulk crystal, on HSE06's scale, with no like correction to the defect's levels": {"known_error": "G₀W₀'s edges aren't shown to be better than the hybrids'. It has no vertex terms or vibrations, its gap of Si is 1.41 eV, or 26% over the 1.12 measured at room temperature, and a start from r²SCAN made seven crystals' gaps 6 to 15% narrower.", "4H-SiC": {"valence": -0.68, "conduction": 3.01}}}, "lowest held charges as the Fermi level rises through the gap of 4H-SiC": {"HSE06": ["0"], "HISS": ["0"], "TASK": ["0"], "r²SCAN": ["0"]}, "charge_transition_levels": [{"charges": "+1/0", "eV": {"HSE06": -1.21, "HISS": -0.93, "TASK": -1.74, "r²SCAN": -1.54}, "against 4H-SiC": {"under the valence edge": ["HSE06", "HISS", "TASK", "r²SCAN"]}, "in_HSE06": {"both_charges_can_be_the_lowest": true, "mass_weighted_distortion_angstrom_root_u": 15.5, "note": "The two charges differ in their bonds, so the distortion and any relaxation energy include that rebonding, which may have a barrier.", "from the edges of 4H-SiC, eV": {"over_valence": -1.21, "under_conduction": 4.34}, "from the edges of amorphous SiO₂, eV": {"over_valence": 1.43, "under_conduction": 6.04}, "at the fixed atoms of charge +1": {"vertical_level_eV": 1.1, "relaxation_energy_eV": 2.31}, "eV in a cell of twice the area": -1.26}}], "charge_states": [{"charge": "+1", "formation_energy_eV": {"HSE06": 6.74, "HISS": 6.93, "r²SCAN": 7.31}, "in_HSE06": {"net_spin_moment_mu_B": 1, "atoms": [{"atom": "C281", "bonds_angstrom": {"O269": 1.261, "O231": 1.264, "O259": 1.275}, "bond_angles_degrees": [119.7, 120.0, 120.2], "iao_charge": 0.83}, {"atom": "O264", "bonds_angstrom": {"Si171": 1.618}, "iao_charge": -0.64, "iao_charge_in_the_clean_stack": -0.9}], "new_bonds_angstrom": {"O231–C281": 1.26, "O259–C281": 1.28, "O269–C281": 1.26}, "largest_move_of_a_host_atom_angstrom": {"within 5 Å": 0.82, "beyond": 0.21}, "hirshfeld_spins": {"O264": 0.65, "C156": 0.16}, "hyperfine_couplings_MHz": [{"atom": "O264", "isotope": "O-17", "isotropic": -38.1, "principal_values": [-256.7, 70.0, 72.3]}, {"atom": "C156", "isotope": "C-13", "isotropic": 53.7, "principal_values": [32.7, 32.9, 95.6]}, {"atom": "Si171", "isotope": "Si-29", "isotropic": 49.6, "principal_values": [46.1, 50.6, 52.1]}, {"atom": "Si141", "isotope": "Si-29", "isotropic": -13.7, "principal_values": [-26.5, -7.8, -6.7]}], "localised_orbitals": [{"eV": 0.75, "spin": "down", "filling": 0.0, "share_on_the_near_atoms": 0.62, "largest_shares": {"O264": 0.59, "C156": 0.16}}, {"eV": 3.56, "spin": "up", "filling": 0.0, "share_on_the_near_atoms": 0.92, "largest_shares": {"C281": 0.46, "O259": 0.13, "O269": 0.12, "O231": 0.12}}, {"eV": 3.57, "spin": "down", "filling": 0.0, "share_on_the_near_atoms": 0.91, "largest_shares": {"C281": 0.45, "O259": 0.12, "O269": 0.12, "O231": 0.12}}], "included_correction_for_periodic_images_eV": 0.16, "near_atoms_angstrom": {"O259": [-0.77, 0.54, 0.2], "C281": [-0.9, -0.23, -0.81], "O269": [0.1, -0.82, -1.29], "O231": [-2.05, -0.43, -1.3], "Si211": [1.73, -0.66, -1.71], "Si218": [-1.93, 1.36, 1.2], "O229": [2.23, 0.81, -1.28], "O257": [2.4, -1.87, -0.93], "O232": [1.05, 2.81, 1.11], "O270": [-1.59, 0.91, 2.69], "O219": [-1.59, 2.9, 0.98], "O242": [-0.06, -1.06, 3.35], "O227": [-3.38, 0.84, 0.76], "O264": [-1.08, 0.66, -3.35], "Si212": [-0.35, 0.5, 3.66], "Si191": [-3.13, -1.67, -1.71], "O248": [-2.39, -3.01, -1.24], "Si171": [-1.18, 0.22, -4.9]}}, "change of HSE06's formation energy in a cell of twice the area, eV": 0.01}, {"charge": "0", "formation_energy_eV": {"HSE06": 5.53, "HISS": 6.0, "r²SCAN": 5.78}, "in_HSE06": {"net_spin_moment_mu_B": 0, "atoms": [{"atom": "C281", "bonds_angstrom": {"O231": 1.201, "O259": 1.315, "O269": 1.322}, "bond_angles_degrees": [111.1, 123.7, 125.2], "iao_charge": 0.74}, {"atom": "Si191", "bonds_angstrom": {"O271": 1.629, "O273": 1.632, "O248": 1.647, "O264": 1.663}, "bond_angles_degrees": [102.8, 102.9, 103.5, 111.3, 117.4, 118.0], "iao_charge": 1.81, "iao_charge_in_the_clean_stack": 1.83}, {"atom": "O231", "bonds_angstrom": {"C281": 1.201}, "iao_charge": -0.51, "iao_charge_in_the_clean_stack": -0.95}], "new_bonds_angstrom": {"Si191–O264": 1.66, "O231–C281": 1.2, "O259–C281": 1.32, "O269–C281": 1.32}, "broken_bonds_angstrom": {"Si191–O231": 4.84}, "largest_move_of_a_host_atom_angstrom": {"within 5 Å": 3.77, "beyond": 0.45}, "included_correction_for_periodic_images_eV": 0.0, "near_atoms_angstrom": {"C281": [0.0, 0.0, 0.0], "O231": [0.75, -0.12, 0.93], "O259": [-1.14, 0.66, 0.02], "O269": [0.22, -0.53, -1.19], "Si211": [1.8, -0.66, -1.68], "Si218": [-1.87, 1.49, 1.27], "O229": [2.47, 0.75, -1.27], "O270": [-1.43, 0.94, 2.71], "O232": [1.15, 2.88, 1.09], "O257": [2.49, -1.93, -1.0], "O264": [-1.73, -0.27, -3.07], "O242": [0.14, -1.02, 3.42], "O219": [-1.49, 3.05, 1.15], "O248": [-2.14, -2.56, -1.47], "Si212": [-0.17, 0.55, 3.63], "O227": [-3.41, 1.15, 1.01], "Si191": [-2.77, -1.23, -2.2], "O273": [-3.65, -0.52, -1.01], "O271": [-3.73, -1.86, -3.35]}}, "change of HSE06's formation energy in a cell of twice the area, eV": -0.04, "higher_forms_without_the_electronic_search": {"r²SCAN": [{"eV_higher": 0.18, "net_spin_moment_mu_B": 0, "new_bonds_angstrom": {"Si191–O264": 1.67, "O231–C281": 1.2, "O259–C281": 1.34, "O269–C281": 1.33}, "broken_bonds_angstrom": {"Si191–O231": 3.7}}, {"eV_higher": 0.23, "net_spin_moment_mu_B": 0, "new_bonds_angstrom": {"Si191–O264": 1.66, "Si218–O231": 1.67, "O231–C281": 1.33, "O259–C281": 1.2, "O269–C281": 1.34}, "broken_bonds_angstrom": {"Si191–O231": 3.77, "Si218–O259": 3.02}}, {"eV_higher": 0.58, "net_spin_moment_mu_B": 0, "new_bonds_angstrom": {"Si191–O264": 1.74, "O231–C281": 1.23, "O259–C281": 1.3, "O269–C281": 1.28}}, {"eV_higher": 0.66, "net_spin_moment_mu_B": 0, "new_bonds_angstrom": {"O231–C281": 1.34, "O259–C281": 1.41, "O264–C281": 1.41, "O269–C281": 1.38}}, {"eV_higher": 1.39, "net_spin_moment_mu_B": 0, "new_bonds_angstrom": {"O231–C281": 1.26, "O259–C281": 1.29, "O269–C281": 1.27}}, {"eV_higher": 1.57, "net_spin_moment_mu_B": 0, "new_bonds_angstrom": {"O231–C281": 1.27, "O264–C281": 1.29, "O269–C281": 1.26}}]}}], "to_add_to_HSE06's_formation_energies_eV": {"with C from 4H-SiC that is in equilibrium with the element Si": 0.55, "with Si from amorphous SiO₂ that is in equilibrium with the element O": -8.58}, "charges_tried_and_not_held": {"HSE06": {"+2": "the charge or a change of bonds went elsewhere in the stack"}, "r²SCAN": {"+4": "a hole lay in the stack's own filled states, wholly or in part", "+3": "a hole lay in the stack's own filled states, wholly or in part", "+2": "a hole lay in the stack's own filled states, wholly or in part", "−1": "an electron lay in the stack's own empty states, wholly or in part"}}, "agreement_of_the_functionals": {"formation_energies_of_one_sign": "2 of 2"}, "run_times": ["r²SCAN relaxation in our DFT code, 23 runs (280 atoms): 40 to 624 s each on 16 vCPUs (AMD EPYC, Intel Xeon).", "search of the defect's forms with the learned potential PET-MAD, 2 runs (280 atoms): 340 to 735 s each on 16 vCPUs (AMD EPYC).", "r²SCAN single point with a search for lower states in our DFT code, 3 runs (280 atoms): 90 to 353 s each on 16 vCPUs (AMD EPYC, Intel Xeon, Intel Xeon 6975P-C).", "r²SCAN rough single points on the proposed forms in our DFT code, 4 runs (280 atoms): 51 to 167 s each on 16 vCPUs (AMD EPYC, Intel Xeon).", "relaxations with a learned potential, and not DFT, 4 runs (280 atoms): 11 to 33 s each on one shared H100.", "HSE06 relaxation in our DFT code, 4 runs (280 atoms): 263 to 1,630 s each on 16 vCPUs (AMD EPYC, Intel Xeon, Intel Xeon 6975P-C).", "HSE06 single point with a search for lower states in our DFT code (280 atoms): 31 s on one H200.", "HSE06 single point with a search for lower states in our DFT code, 3 runs (280 atoms): 435 to 1,748 s each on 32 vCPUs (AMD EPYC, Intel Xeon).", "HISS single point with a search for lower states in our DFT code, 2 runs (280 atoms): 600 to 656 s each on 32 vCPUs (AMD EPYC).", "HISS single point with a search for lower states in our DFT code (280 atoms): 70 s on one H200.", "TASK single point with a search for lower states in our DFT code, 3 runs (280 atoms): 89 to 423 s each on 16 vCPUs (AMD EPYC, Intel Xeon).", "HSE06 relaxation in our DFT code (560 atoms): 70 s on one H200.", "HSE06 relaxation in our DFT code, 2 runs (560 atoms): 51 to 94 s each on one H100."]}